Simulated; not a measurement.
{"formula": "TiPt9Ga2", "space_group": "P4/mmm", "property": "optical response and colour of a metal", "method": {"name": "r²SCAN", "program": "dft", "known_error": "In our tests on 21 metals, its reflectance near 633 nm missed the measured one by 4 percentage points in the median, but by 19 to 28 in copper, TiN and AuAl₂, and in an earlier test by 38 in VN."}, "notes": ["The spectrum is that of independent particles, without local fields or spin–orbit coupling. The free electrons' damping isn't calculated, but taken as 0.1 eV. The transitions between bands are smeared by 0.1 eV, and their lifetimes, which would smooth peaks and dips, are left out.", "A reflectance is a flat surface's at normal incidence, and the colour is that of its mirror reflection in daylight. They and ε are means over polarisations. The film is free-standing and has that mean ε, and the sunlight is AM1.5G. The sphere is far smaller than the wavelength, and a value for a range is a mean over photon energy.", "The lowest plasmon is taken as the first energy at which ε₁ rises through zero with an ε₂ under 2, or under 5 if that zero is sharp. The strongest peak of energy loss can lie far higher. Over 8 eV ε₁ often grazes zero, so the plasmon can be many eV wide, and another zero could have counted. Its energy hasn't been tested against measurement."], "values": {"unscreened_plasma_energy_of_free_electrons_eV": 3.62, "least_unscreened_plasma_energy_over_polarisations_eV": 3.56, "polarisation_of_plasmon_and_onset": "none, as they are those of the mean ε", "lowest_plasmon_eV": 21.7, "interband_onset_eV": null, "reflectance_percent": {"450 nm": 63, "550 nm": 63, "633 nm": 60, "650 nm": 60}, "permittivity_at_633_nm": {"ε1": 14, "ε2": 39}, "interband_ε2": {"0.5 eV": 20, "0.75 eV": 25, "1 eV": 34, "1.25 eV": 38, "1.5 eV": 33, "2 eV": 39, "3 eV": 22, "5 eV": 6.6}, "colour_CIELAB": {"L*": 83, "a*": -2, "b*": -1, "C*": 2}, "sunlight_absorbed_by_an_opaque_piece_percent": 40, "daylight_through_a_10_nm_film_percent": 10, "width_of_hyperbolic_range_eV": 0.0, "absorption_of_a_small_sphere_in_water_um2_per_um3": {"400 to 700 nm": 8.2, "700 to 1350 nm": 2.9}, "mean_interband_ε2_from_800_to_2500_nm": 31}, "structure": {"cell": {"a": 3.914, "c": 11.726}, "sites": [["Ti", "1a", 0, 0, 0], ["Pt", "1c", 0.5, 0.5, 0], ["Pt", "2e", 0, 0.5, 0.5], ["Pt", "2h", 0.5, 0.5, 0.3321], ["Pt", "4i", 0, 0.5, 0.1636], ["Ga", "2g", 0, 0, 0.3373]], "relaxed_in": "r²SCAN", "starting_structure": "a calculated one from the Alexandria database"}, "ground_state": {"method": "r²SCAN", "program": "dft", "energy_above_hull_meV_per_atom": 1, "magnetic_order": "none"}, "notes_on_the_results": {"notes": ["The free electrons' plasma energy is 3.62 eV (3.7 across c and 3.6 along c). The mean ε₁ first rises through zero at 0.54 eV, but with an ε₂ of 28 that is too damped to count as a plasmon. The lowest zero that is sharp, or has little loss, is the plasmon at 21.70 eV.", "Up to 8 eV, the mean ε₂ of the transitions between bands has local peaks of 38 at 1.2 eV and 40 at 2.2 eV. It is already over 1 at 0.3 eV, the lowest energy that is looked at, so no onset is given. A clear window, in which it stays under 1 just above the plasmon, is looked for only where the plasmon lies under 5 eV.", "At 633 nm, depending on the polarisation, it reflects 61% across c and 59% along c, a contrast of 2 points.", "The absorption of a small sphere of it in water has no strong, clear peak between 0.5 and 5 eV, but rises to 80 μm² per μm³ by 5 eV. The sphere's plasmon needs ε₁ near −3.5 and a small ε₂."]}, "run_times": {"this_property": ["r²SCAN single point with independent-particle optics (12 atoms, 324 k-points, 162-point k-mesh for the optics, 206 bands, k·p interpolation between the k-points): 2.4 min on 4 vCPUs (AMD EPYC)."]}}